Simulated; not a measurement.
{"formula": "Ca2MgSi2O7", "space_group": "P-42_1m", "property": "a first look at the mean thermal expansion and, from orthorhombic up, each axis's", "method": {"name": "quasi-harmonic phonons in a learned potential, starting from the crystal as relaxed in r²SCAN", "program": "the learned potential PET-MAD", "settings": {"potential": "PET-MAD"}, "in_general": "The potential, not DFT, relaxes the crystal, whose phonons are calculated with it pulled and pushed. Grüneisen's relation gives the expansion, at the volume of 0 K. A potential's phonons can change erratically with strain. Which axis expands most is often wrong. The potential gives the forces and stresses. Our own scripts relax the crystal and take its compliance and force constants by finite differences, phonopy interpolates those, and the scripts sum over the modes."}, "caution": "Some of these results are doubtful; see the notes after them.", "structure": {"cell": {"a": 7.821, "c": 4.984}, "sites": [["Ca", "4e", 0.1682, 0.6682, 0.4956], ["Mg", "2a", 0, 0, 0], ["Si", "4e", 0.3591, 0.8591, 0.0689], ["O", "2c", 0, 0.5, 0.8143], ["O", "4e", 0.3582, 0.8582, 0.7477], ["O", "8f", 0.0819, 0.1847, 0.7812]], "relaxed_in": "r²SCAN", "starting_structure": "a calculated one from the Materials Project"}, "values": {"mean_linear_thermal_expansion_at_300_K_by_a_learned_potential_in_10⁻⁶/K": null, "mean_linear_thermal_expansion_from_300_to_1000_K_by_a_learned_potential_in_10⁻⁶/K": null, "mean_Grüneisen_parameter_at_300_K_by_a_learned_potential": null, "thermal_pressure_coefficient_at_300_K_by_a_learned_potential_in_MPa/K": null, "Reuss_bulk_modulus_at_300_K_by_a_learned_potential_in_GPa": null, "heat_capacity_at_constant_pressure_at_300_K_by_a_learned_potential_in_J/(K·mol_of_atoms)": null, "thermal_expansion_along_a_at_300_K_by_a_learned_potential_in_10⁻⁶/K": null, "thermal_expansion_along_b_at_300_K_by_a_learned_potential_in_10⁻⁶/K": null, "thermal_expansion_along_c_at_300_K_by_a_learned_potential_in_10⁻⁶/K": null}, "notes_on_the_results": {"notes": ["Thermal expansion, quasi-harmonic to first order, in the learned potential PET-MAD, which learned r²SCAN: not settled, since on a structure that the potential relaxed and DFT didn't, the crystal's phonons, averaged over its pulls and pushes, have an imaginary mode of 54i cm⁻¹ at q = (0.19, 0.19, 0.21), which has 56% of its kinetic energy on O. It may be unstable, or turn so under a slight strain, but a potential can also invent such a mode. Here q is in the reciprocal axes of the conventional cell."]}, "run_times": {"this_calculation": ["The learned potential PET-MAD, relaxation (24 atoms): 17 s on 4 vCPUs (Intel Xeon).", "The learned potential PET-MAD, relaxation, and quasi-harmonic phonons in supercells (24-atom unit cell): 7.6 min on 4 vCPUs (Intel Xeon).", "Together these used 31 vCPU-minutes."]}}